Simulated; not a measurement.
{"formula": "CePO4", "space_group": "P6_222", "property": "relaxed structure and formation energy", "method": {"name": "r²SCAN+U (U = 1 eV on Ce)", "program": "dft", "known_error": "On oxides and halides of Ce and uranium in our tests, it missed measured formation enthalpies by 0.04 eV per atom on average."}, "notes": ["A learned potential took the relaxation's first steps, and DFT finished it. No distortion of lower symmetry was looked for, except any that an order of spins or orbitals brings, so the crystal may be unstable against one.", "The hull is built from a list of measured and predicted phases of these elements, in the same method. Most of those were relaxed by a learned potential and then loosely by DFT, which in a few left the potential's cell as it was.", "The energies of the metals with a U, and of O₂, F₂ and Cl₂, each have a shift that is fitted to measured formation enthalpies.", "The formation energy is relative to Ce's fitted energy, black P (measured enthalpies usually start from red P or else from white P, which lies higher) and O₂'s fitted energy.", "A real form can lie above another if it is made at high pressure or temperature. DFT can also misrank two forms, as r²SCAN puts rutile above anatase, and hcp Co above bcc.", "The electrons with a U may settle in several states, and this is the lowest that a search found in this cell. The moment on Ce is the spin alone, without the orbital moment, which opposes the spin and is usually larger.", "In our tests on UO₂, CeO₂ and CeF₃, the gap in r²SCAN+U was about 1 to 3 eV too narrow (against the measured gaps in Chen and Kaltsoyannis, J. Phys. Chem. C 126, 11426, 2022; Lukens et al., Chemical Science, 2023; and Itoh et al., Journal of Luminescence, 2009).", "r²SCAN+U can choose the wrong magnetic order, or give one to a crystal that really has none."], "caution": "Some of these results are doubtful; see the notes after them.", "values": {"formation_energy_eV_per_atom": -3.344, "energy_above_hull_meV_per_atom": 30, "band_gap_eV": 1.99, "gap_is_direct": false, "least_direct_gap_eV": 2.01, "density_g_per_cm3": 4.08, "volume_Å3_per_atom": 15.93, "magnetic_order": "ferrimagnetic", "kind_of_order_is_decided_in_this_method": false, "net_moment_μB_per_formula_unit": 0.33, "dimensions_of_bonding": 3, "is_polar": false, "nearest_neighbours_Å": {"P–O": 1.54, "Ce–O": 2.44}, "neighbours": {"Ce": "8 O (4 at 2.44 and 4 at 2.58 Å)", "P": "4 O at 1.54 Å", "O": "1 P at 1.54 Å and 2 Ce at 2.44 and 2.58 Å"}, "lowest_mixture_of_other_formulas": [{"formula": "Ce2P4O13", "space_group": "C2/c", "share_of_atoms": 0.756, "formation_energy_eV_per_atom": -2.987, "structure_is_by_analogy": true}, {"formula": "Ce7O12", "space_group": "R-3", "share_of_atoms": 0.236, "formation_energy_eV_per_atom": -3.819, "structure_is_from": "the Materials Project"}, {"formula": "P", "share_of_atoms": 0.007}], "energy_above_that_mixture_meV_per_atom": -183}, "measured": ["Measured: density 4.19 g/cm³ (hexagonal).", "Measured on CePO4 (P21/c): formation enthalpy -1964 kJ/mol, or -3.392 eV/atom (powder, 298 K, oxide melt solution calorimetry).", "Measured on CePO4 (P21/c): formation enthalpy -1964 kJ/mol (powder, 298 K, oxide melt solution calorimetry).", "Measured on CePO4 (monazite, P21/c): formation enthalpy -464.6 kcal/mol.", "Measured on CePO4 (P21/c): volume 12.45 Å³/atom (diffraction).", "Measured on CePO4 (P21/c): volume 12.37 Å³/atom (diffraction).", "Measured on CePO4 (P21/c): volume 12.50 Å³/atom (diffraction)."], "structure": {"cell": {"a": 7.167, "c": 6.445}, "sites": [["Ce", "3c", 0.5, 0, 0], ["P", "3d", 0.5, 0, 0.5], ["O", "12k", 0.1369, 0.4469, 0.3128]], "relaxed_in": "r²SCAN+U (U = 1 eV on Ce)", "before_relaxation": {"source": "a calculated one from the Materials Project", "space_group": "P6_222", "cell": {"a": 7.144, "c": 6.439}, "sites": [["Ce", "3c", 0.5, 0, 0], ["P", "3d", 0.5, 0, 0.5], ["O", "12k", 0.137, 0.4467, 0.3125]]}}, "notes_on_the_results": {"notes": ["The lowest orders that were compared lie within 1 meV per magnetic atom of each other, so in this method the crystal would order only below about 10 K, if at all, unless other pairs of spins couple more strongly.", "Through its 8 O, Ce shares edges with 4 Ce and 2 P, and corners with 4 P. Through its 4 O, P shares edges with 2 Ce, and corners with 4 Ce.", "The crystal lies 30 meV per atom above another structure of this formula, a measured one (COD 9001648) in space group P2_1/c. That structure has a formation energy of −3.373 eV per atom and 12.6 Å³ per atom, and is listed with 24 atoms in its primitive cell. On its own mesh of k-points, that structure's gap is 1.9 eV in r²SCAN+U (a full calculation may find another magnetic order, and a gap that differs by about 1 eV).", "The relaxed crystal is itself among the listed phases, one from the Materials Project, and the Materials Project or the COD lists a sample in its space group.", "The magnetic order is undecided, since the lowest states are too close to rank with confidence.", "The gap depends on the order: in r²SCAN+U and on the same k-points, another state, with opposed spins and no net moment, has a gap that is 0.08 eV wider.", "Occupations of the f shells' natural orbitals, out of 1 for each spin, with U = 1 eV on Ce: Ce, majority 1.00, 0.03, 0.02, 0.01 × 4 and minority 0.02 × 2, 0.01 × 4, 0.00.", "The band gap is indirect, from M to A. Both edges of the gap belong to the majority spin. The least direct gap within one spin lies at A."]}, "run_times": {"relaxation_and_ground_state": ["r²SCAN+U single point, 8 runs (18 atoms): from 29 s (4×4×4 k-mesh, light settings) to 2.5 min (162 k-points, spin-polarised) on 4 vCPUs (AMD EPYC), summing to 9.7 min.", "r²SCAN+U single point, 7 runs (spin-polarised): from 28 s (36 atoms, 32 k-points, light settings) to 83 s (18 atoms, 162 k-points) on 16 vCPUs (AMD EPYC), summing to 5.9 min.", "r²SCAN+U search for the lowest filling of the orbitals, 2 runs (18 atoms, 12 k-points, spin-polarised, light settings): 26 to 30 s each on 4 vCPUs (AMD EPYC).", "r²SCAN+U relaxation (18 atoms, 4×4×4 k-mesh, spin-polarised, 7 steps): 75 s on 16 vCPUs (AMD EPYC).", "r²SCAN+U single point with band energies, 2 runs (18 atoms, 162 k-points, spin-polarised): 72 s (bands at 27 k-points) and 1.8 min (bands at 74 k-points) on 16 vCPUs (AMD EPYC).", "Together these used 3.4 vCPU-hours."]}}